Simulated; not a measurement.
{"formula": "KPb", "space_group": "I4_1/acd", "property": "electric field gradients and quadrupole couplings", "method": {"name": "r²SCAN", "program": "dft", "known_error": "In our tests on 74 crystals, 83 quadrupole couplings of various elements lay typically 10% from the measured ones, and within 25% four times in five, though small ones can be far off."}, "notes": ["The gradients are for atoms at rest. Vzz is the tensor's principal value of largest size. A coupling is the size of eQVzz/h, for the isotope's tabulated quadrupole moment Q (Stone, IAEA, INDC(NDS)-0833, 2021). A site's number counts its element's sites in the structure's order.", "Spin–orbit coupling is left out, which can move the gradients at and beside Pb. In our tests it moved some heavy elements' by next to nothing, and Bi's in Bi₂Se₃ by over half.", "We haven't compared a gradient at Pb with measurement, so the known error doesn't cover it."], "caution": "The crystal's structure or ground state is in some doubt; see the notes after the results.", "structure": {"origin_choice": 2, "cell": {"a": 11.614, "c": 19.024}, "sites": [["K", "16e", 0.1315, 0, 0.25], ["K", "16f", 0.1234, 0.3734, 0.125], ["Pb", "32g", 0.063, 0.1317, 0.4332]], "relaxed_in": "r²SCAN", "starting_structure": "a measured one from the Crystallography Open Database"}, "values": {"sites": {"K1": {"Vzz_1e21_V_per_m2": -1.84, "asymmetry": 0.52, "Vzz_axis": "at 49° to its shortest bond (to Pb)", "isotope": "39K", "quadrupole_coupling_size_MHz": 2.68, "highest_NQR_line_MHz": 1.4}, "K2": {"Vzz_1e21_V_per_m2": 1.96, "asymmetry": 0.59, "Vzz_axis": "at right angles to c", "isotope": "39K", "quadrupole_coupling_size_MHz": 2.86, "highest_NQR_line_MHz": 1.51}, "Pb": {"Vzz_1e21_V_per_m2": 19.0, "asymmetry": 0.72}}}, "ground_state": {"method": "r²SCAN", "program": "dft", "energy_above_hull_meV_per_atom": 0, "magnetic_order": "none"}, "notes_on_the_results": {"notes": ["The remaining notes are on the crystal's structure and ground state.", "Spin–orbit coupling narrows the gap in r²SCAN little, if at all. In our tests on such compounds of Pb, Bi or Po, that gap was typically 20 to 30% narrower than HSE06's, which may itself be too wide."]}, "run_times": {"this_property": ["r²SCAN single point with electric field gradients (32 atoms, 32 k-points): 16 s on 16 vCPUs (AMD EPYC)."]}}